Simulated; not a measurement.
{"formula": "CaAgAsO4", "space_group": "Cmcm", "property": "band gap", "method": {"name": "HSE06, without phonons or spin–orbit coupling, but for the values that name the coupling", "program": "dft", "known_error": "In our tests on 80 compounds of Cu or Ag, HSE06 missed the measured gap by 0.35 eV on average, and was usually too narrow."}, "notes": ["Coordinates of k are in the reciprocal axes of the conventional cell."], "values": {"band_gap_eV": 3.12, "gap_type": "indirect", "valence_top_at": "zone-boundary point k = (0, 1, 0.5)", "conduction_bottom_at": "Γ", "least_direct_gap_eV": 4.1, "least_direct_gap_at": "Γ", "band_gap_with_spin_orbit_eV": 3.1}, "structure": {"cell": {"a": 5.834, "b": 9.414, "c": 7.067}, "sites": [["Ag", "4c", 0, 0.3139, 0.25], ["Ca", "4a", 0, 0, 0], ["As", "4c", 0, 0.6531, 0.25], ["O", "8f", 0, 0.2415, 0.5581], ["O", "8g", 0.2337, 0.5437, 0.25]], "relaxed_in": "r²SCAN", "starting_structure": "a calculated one from the Materials Project"}, "ground_state": {"method": "r²SCAN", "program": "dft", "energy_above_hull_meV_per_atom": 0, "band_gap_eV": 1.91, "magnetic_order": "none"}, "notes_on_the_results": {"notes": ["The gap with spin–orbit coupling is HSE06's, less the 0.02 eV that the coupling takes from the gap in r²SCAN on this structure."]}, "run_times": {"this_property": ["HSE06 single point with band energies, 2 runs (14 atoms, 48 k-points): 23 s (bands at 2 k-points) and 32 s (bands at 1 k-point) on 16 vCPUs.", "r²SCAN+SOC single point with band energies (14 atoms, 48 k-points, with a search for the band edges over many further k-points): 14 s on 16 vCPUs (AMD EPYC).", "Together these used 18 vCPU-minutes.", "Of these, the runs added for a study of the band edges with spin–orbit coupling (methods run: r²SCAN+SOC) used 3.7 vCPU-minutes.", "A calculation may also rest on runs that weren't added for it."]}}